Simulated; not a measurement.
{"formula": "LiGaW2O8", "space_group": "P2/c", "property": "Seebeck coefficient against doping and temperature", "of": {"carriers": "electrons"}, "method": {"name": "Boltzmann equation at a constant relaxation time, on HSE06's bands with spin–orbit coupling, as our own script fitted them to its levels and r²SCAN's", "program": "The DFT code and BoltzTraP2 26.3.1", "known_error": "In our only tests with gaps over 1 eV in r²SCAN, on three oxides and TiCoSb, whose gaps reach 2.2 eV, it fell short of all 14 measured coefficients, typically by a third. Our checks add no k-points between the lines that a note describes, so a value can occasionally be off by several times what they show, above all where many bands cross near an edge, as in a supercell."}, "notes": ["Each mass is that of one parabolic band with as many electrons and the same conductivity or Seebeck coefficient.", "While one sign of carrier conducts, the coefficient depends on how the relaxation time changes with energy, and not on its length. The second set of values has scattering in proportion to the density of states, which in doped crystals missed measurements by more, nearly always falling short, and sometimes had the wrong sign.", "Doping only moves the Fermi level in the static crystal's bands, which is crude at 10²¹ per cm³. Phonon drag and polarons are left out, and whether the crystal can be so doped or so heated isn't calculated.", "The remaining notes are on the crystal's structure and ground state.", "A real form can lie above another if it is made at high pressure or temperature. DFT can also misrank two forms, as r²SCAN puts rutile above anatase, and hcp Co above bcc.", "In a wide-gap oxide of Ti, V, Nb, Ta, Mo or W, the gap in r²SCAN is typically 0 to 15% below the measured edge of absorption, by our tests."], "caution": "Some of these results are doubtful; see the notes after them.", "values": {"net_doping_per_cm3": [1e+18, 1e+19, 1e+20, 1e+21], "seebeck_coefficient_microvolt_per_K": {"300 K": [-696, -498, -303, -128], "600 K": [-774, -575, -377, -183], "900 K": [-808, -610, -411, -213]}, "seebeck_coefficient_with_scattering_by_density_of_states_microvolt_per_K": {"300 K": [-637, -439, -241, -59], "600 K": [-723, -524, -327, -137], "900 K": [-775, -577, -379, -186]}, "seebeck_coefficient_by_axis_microvolt_per_K": {"best conducting": {"300 K": [-710, -512, -317, -143], "600 K": [-785, -587, -389, -193], "900 K": [-815, -617, -418, -219]}, "second": {"300 K": [-680, -482, -286, -106], "600 K": [-754, -556, -358, -164], "900 K": [-795, -597, -398, -202]}, "third": {"300 K": [-751, -553, -358, -172], "600 K": [-809, -611, -412, -212], "900 K": [-825, -626, -428, -226]}}, "conductivity_over_relaxation_time_1e18_per_ohm_m_s": {"300 K": [0.006, 0.06, 0.59, 4.9], "600 K": [0.0038, 0.038, 0.37, 3.3], "900 K": [0.0027, 0.027, 0.27, 2.5]}, "conductivity_over_relaxation_time_by_axis_1e18_per_ohm_m_s": {"best conducting": {"300 K": [0.0091, 0.091, 0.89, 8.0], "600 K": [0.0064, 0.064, 0.63, 5.8], "900 K": [0.0048, 0.048, 0.48, 4.4]}, "second": {"300 K": [0.0086, 0.086, 0.83, 6.2], "600 K": [0.0047, 0.046, 0.46, 3.8], "900 K": [0.0031, 0.031, 0.31, 2.7]}, "third": {"300 K": [0.00039, 0.0039, 0.04, 0.43], "600 K": [0.00036, 0.0036, 0.036, 0.35], "900 K": [0.0003, 0.003, 0.029, 0.28]}}, "fermi_level_above_the_conduction_band_bottom_eV": {"300 K": [-0.15, -0.09, -0.03, 0.05], "600 K": [-0.37, -0.25, -0.13, 0.0], "900 K": [-0.6, -0.42, -0.24, -0.05]}, "conductivity_mass_in_electron_masses": {"300 K": [4.7, 4.7, 4.8, 5.8], "600 K": [7.4, 7.4, 7.5, 8.5], "900 K": [10, 10, 10, 11]}, "seebeck_mass_in_electron_masses": {"300 K": [4.8, 4.8, 4.8, 4.9], "600 K": [4.4, 4.4, 4.4, 4.1], "900 K": [3.8, 3.8, 3.8, 3.6]}, "highest_power_factor_over_relaxation_time_1e10_W_per_m_K2_s": {"300 K": 8.5, "600 K": 11, "900 K": 11}, "doping_at_that_power_factor_per_cm3": {"300 K": 6e+20, "600 K": 9e+20, "900 K": 1e+21}, "seebeck_coefficient_at_that_power_factor_microvolt_per_K": {"300 K": -163, "600 K": -189, "900 K": -213}, "gap_of_these_bands_eV": 4.7}, "structure": {"cell": {"a": 9.3, "b": 5.665, "c": 4.884, "beta": 90.41}, "sites": [["Li", "2e", 0, 0.16, 0.25], ["Ga", "2f", 0.5, 0.1681, 0.25], ["W", "4g", 0.2498, 0.316, 0.7429], ["O", "4g", 0.1278, 0.1203, 0.6007], ["O", "4g", 0.1524, 0.4005, 0.0589], ["O", "4g", 0.3698, 0.3799, 0.426], ["O", "4g", 0.3861, 0.1186, 0.9105]], "relaxed_in": "r²SCAN", "starting_structure": "a calculated one from the Materials Project"}, "ground_state": {"method": "r²SCAN", "program": "dft", "energy_above_hull_meV_per_atom": 7, "magnetic_order": "none"}, "notes_on_the_results": {"notes": ["The bands are r²SCAN's, corrected by a fit to HSE06's own levels at 50 k-points. Near the edges the fit misses a point that is left out of it by about 9 meV, on average.", "The bands have a gap of 4.70 eV, against a gap of 3.61 eV in r²SCAN with spin–orbit coupling.", "Within 0.3 eV of their bottom, the conduction bands have minima at the zone-boundary point k = (0, 0.5, 0) (one valley), at a point near k = (0.48, 0, −0.29) (2 valleys, 0.06 eV higher), at a point near k = (0.44, 0.32, 0.26) (4 valleys, 0.19 eV higher) and at Γ (one valley, 0.25 eV higher). Here k is in the reciprocal axes of the conventional cell. Valleys with a barrier of under 15 meV between them count as one. Where two bands cross, the interpolation can make the crossing look like a valley.", "The sums count the calculated bands' states within 1.2 eV of the band edges, with BoltzTraP2's limit on the Fermi function's argument (fd._FD_XMAX) set to 60. For the second set, our script finds the mean squared velocity at each energy in bins of 0.005 meV, on up to eight randomly shifted k-meshes.", "BoltzTraP2 interpolated the bands from 619 k-points that symmetry leaves distinct, and misses further points near the edges by about 1 meV. The crystal's lattice planes lie up to 9.3 Å apart, so each k-point near a band edge was put on a line of 12 across the zone, at right angles to those planes. As a check, the sums were repeated with lines of half as many, and with a Fourier series that is smoother from one line to the next, each time with other random shifts. That changes the given tables of Seebeck coefficients and conductivities by 3% or less, with a coefficient's size taken as at least 86 μV/K and at most 500.", "The values without an axis are for grains of all orientations side by side. In so low a symmetry the axes are the conductivity's principal ones, which are found anew at each doping and temperature. It can conduct under 5% as well along the third as it does at best, so the coefficient there is of little use.", "The highest power factor is sought among the dopings of 10¹⁷ to 10²¹ per cm³ that give the coefficient the carriers' own sign, and leave the Fermi level within 0.5 eV of the gap. At 900 K it is still rising at one of those limits.", "The remaining notes are on the crystal's structure and ground state.", "The crystal lies 7 meV per atom above another structure of this formula, one built by analogy with a form of LiInW₂O₈, in space group C2/c."]}, "run_times": {"this_property": ["r²SCAN+SOC single point with band energies, 6 runs (24 atoms, 36 k-points): from 14 s (bands at 8 k-points) to 36 s (bands at 63 k-points) on 16 vCPUs (AMD EPYC), summing to 2.6 min.", "Gaussian-process model of a hybrid's correction to the bands, 4 runs: 1 to 4 s each on 4 vCPUs (Intel Xeon), summing to 9 s.", "HSE06+SOC single point with band energies, 6 runs (24 atoms, 18 k-points, light settings): from 49 s to 70 s (both of those: bands at 9 k-points) on 32 vCPUs, summing to 5.7 min.", "r²SCAN+SOC single point with band energies, 6 runs (24 atoms, 36 k-points, bands at 75 k-points): 78 s to 2.1 min each on 16 vCPUs (Intel Xeon), summing to 9.3 min.", "BoltzTraP2, band interpolation and Boltzmann transport, 3 runs (24 atoms, 21 bands): from 26 s (619 irreducible k-points) to 35 s (325 irreducible k-points) on 4 vCPUs (AMD EPYC), summing to 96 s.", "BoltzTraP2, band interpolation and search for valleys (24 atoms, 21 bands, 175 irreducible k-points): 4 s on 4 vCPUs (AMD EPYC).", "Together these used 6.3 vCPU-hours."]}}